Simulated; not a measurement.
{"formula": "Zr5Ni4Al", "space_group": "P4/m", "property": "surface energy and work function", "of": {"face": "(1 1 0)", "terminations": ["half a plane of ZrAl, with Zr at 0.83 Å beneath it as cut", "half a plane of ZrAl, with Zr at 0.84 Å beneath it as cut"]}, "method": {"name": "r²SCAN on a slab", "program": "dft", "known_error": "In our r²SCAN tests, work functions were 0.2 eV too low on average and up to 0.7 (37 faces of 16 crystals), and five elements' mean surface energies within 21% of measurement; compounds' are untested."}, "notes": ["The slab has no spin, so any moment that Ni would take up at the face is left out.", "The surface stress is rough: in our test on one face of a metal, it went from 0.8 to 1.9 N/m with the mesh and the thickness.", "The cut leaves half of one plane on each side, and a face that ends in a whole plane can have very different values.", "The cut breaks 17.9 Zr–Ni (2.67 to 2.78 Å), 17.9 Zr–Zr (3.31 to 3.50 Å), 11.9 Zr–Al (2.98 Å) and 6.0 Ni–Al (2.87 Å) bonds per nm², for the two new faces together.", "The slab's two sides differ, so its energy and stress are their means, and any pair of numbers is in the order of the terminations.", "The slab is bare and stoichiometric. A learned potential (PET-OMat) chose its cut and starting positions, from which r²SCAN relaxed it, with its middle held. A reconstruction may have been missed, and no other thickness was tried."], "caution": "The crystal's structure or ground state is in some doubt; see the notes after the results.", "values": {"mean_surface_energy_J_per_m2": 2.15, "work_function_eV": [3.76, 3.77], "mean_tensile_surface_stress_averaged_over_directions_N_per_m": 1.5, "outer_atoms_move_out_from_slab_middle_A": [{"Zr": -0.19, "Al": -0.17}, {"Zr": -0.12, "Al": -0.19}]}, "structure": {"cell": {"a": 7.166, "c": 3.311}, "sites": [["Zr", "1a", 0, 0, 0], ["Zr", "4k", 0.1878, 0.3525, 0.5], ["Ni", "4j", 0.1224, 0.632, 0], ["Al", "1c", 0.5, 0.5, 0]], "relaxed_in": "r²SCAN", "starting_structure": "a calculated one from the Materials Project", "slab": {"atoms": 60, "thickness_A": 15.2, "surface_cell": {"a": 3.31, "b": 20.27, "gamma": 90.0}}}, "ground_state": {"method": "r²SCAN", "program": "dft", "energy_above_hull_meV_per_atom": 15, "magnetic_order": "none"}, "notes_on_the_results": {"notes": ["Another cut of this face gives 2.16 J/m², as the mean of its two sides.", "The remaining notes are on the crystal's structure and ground state.", "Learned potentials relaxed some other structures of this formula and put them higher, and DFT didn't calculate them, so one may still be lower."]}, "run_times": {"this_property": ["The learned potential PET-OMat, first guess at the structure, which DFT may not use (10 atoms): 8 s on 4 vCPUs (Intel Xeon).", "The learned potential PET-OMat, screening and relaxations of candidate slabs, 3 runs (at most 112 atoms): from 44 s (1 face) to 5.0 min (12 faces) on 16 vCPUs (AMD EPYC), summing to 6.7 min.", "r²SCAN relaxation in a fixed cell, 5 runs (cell with vacuum): from 61 s (20 atoms, 66 k-points, 5 steps) to 9.8 min (60 atoms, 22 k-points, 7 steps) on 16 vCPUs (AMD EPYC), summing to 16 min.", "r²SCAN single point, 10 runs: from 24 s (10 atoms, 1,326 k-points) to 3.5 min (50 atoms, 48 k-points, cell with vacuum) on 16 vCPUs, summing to 13 min.", "Together these used 9.6 vCPU-hours.", "These runs were for 5 cuts of its faces together."]}}